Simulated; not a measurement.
{"formula": "TiTa14Nb", "space_group": "Cmmm", "property": "orbital make-up of the electronic states", "method": {"name": "r²SCAN, with Löwdin's projections of the states", "program": "our DFT code", "known_error": "In our tests on 61 crystals, our DFT code and VASP agreed within 0.05 eV on a centre and 1 point on a share nine times in ten, but another choice of orbitals often changes a share by 10 to 60% of itself, and typically moves a centre by 0.1 eV, or by 0.3 for an early metal's d and 0.7 for a metal's p."}, "notes": ["Our DFT code projects the states on free atoms' orbitals, made orthogonal by Löwdin's method, and our own script averages over energy, so counts and shares are approximate.", "A shell's centre is the mean energy of the middle 80% of its filled states, over all its element's atoms, and its marks are the means around their 10% and 90% points. Its count includes its share of the bonds, so a formally empty shell has one too.", "Energies are from the Fermi level, and states are counted down to −17 eV. A shell may have gaps between its marks, so its centre is a mean and needn't be a level. Weight in a distant band can pull a mark far out, and the centre too.", "Densities of states are of both spins, and are converged to about 5%, except beside narrow peaks and in dips. Those at the Fermi level are averaged over about 0.1 eV, so beside a steep edge they take in its tail.", "The rest of the states lies in shells that aren't named, such as most elements' outer s, or in no orbital, as between the atoms. Most metals' empty p shells aren't projected on, so their neighbours' counts and shares take in part of that weight.", "These states are calculated without spin–orbit coupling, which would split Ta 5d."], "structure": {"cell": {"a": 6.609, "b": 9.333, "c": 9.328}, "sites": [["Ti", "2a", 0, 0, 0], ["Ta", "2c", 0.5, 0, 0.5], ["Ta", "2d", 0, 0, 0.5], ["Ta", "4e", 0.25, 0.25, 0], ["Ta", "4f", 0.25, 0.25, 0.5], ["Ta", "8n", 0, 0.2458, 0.2496], ["Ta", "8o", 0.2534, 0, 0.249], ["Nb", "2b", 0.5, 0, 0]], "relaxed_in": "r²SCAN", "starting_structure": "a calculated one from the Alexandria database"}, "values": {"filled_shells": {"Ti 3d": {"electrons_per_atom": 2.8, "centre_eV": -1.27, "lower_mark_eV": -3.3, "upper_mark_eV": -0.2}, "Ta 5d": {"electrons_per_atom": 4.0, "centre_eV": -1.7, "lower_mark_eV": -3.7, "upper_mark_eV": -0.3}, "Nb 4d": {"electrons_per_atom": 4.4, "centre_eV": -1.66, "lower_mark_eV": -3.7, "upper_mark_eV": -0.3}}, "states_at_the_fermi_level_per_eV_per_atom": 1.29, "mean_states_per_eV_per_atom_in_ranges_from_the_fermi_level": {"−1.5 to 0 eV": 1.56, "−0.3 to 0 eV": 1.54, "0 to 0.3 eV": 1.12, "0 to 1.5 eV": 0.64}, "shares_at_the_fermi_level_percent": {"Ta 5d": 72, "Ti 3d": 8, "Nb 4d": 4, "the rest": 16}, "states_at_the_fermi_level_per_eV_per_atom_of_its_element": {"Ti 3d": 1.65, "Ta 5d": 1.05, "Nb 4d": 0.85}}, "ground_state": {"method": "r²SCAN", "program": "our DFT code", "energy_above_hull_meV_per_atom": 21, "magnetic_order": "none"}, "notes_on_the_results": {"notes": ["Within 1.5 eV of the Fermi level the density of states, per eV and atom and averaged over about 0.1 eV, is highest (1.98) at −1.45 eV. It stays above half of that from −1.68 to +0.28 eV, which reaches beyond those 1.5 eV. Within 1.5 eV of the Fermi level it is lowest (0.26) at +1.35 eV."]}, "run_times": {"this_property": ["Our DFT code, r²SCAN single point with density of states (16 atoms, 196 k-points, 1,008-point k-mesh for the density of states): 47 s on 16 vCPUs (AMD EPYC)."]}}